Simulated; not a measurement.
{"formula": "Pd3PtCu4", "space_group": "P4/mmm", "property": "optical response and colour of a metal", "method": {"name": "r²SCAN", "program": "dft", "known_error": "In our tests on 21 metals, its reflectance near 633 nm missed the measured one by 4 percentage points in the median, but by 19 to 28 in copper, TiN and AuAl₂, and in an earlier test by 38 in VN."}, "notes": ["The spectrum is that of independent particles, without local fields or spin–orbit coupling. The free electrons' damping isn't calculated, but taken as 0.1 eV. The transitions between bands are smeared by 0.1 eV, and their lifetimes, which would smooth peaks and dips, are left out.", "A reflectance is a flat surface's at normal incidence, and the colour is that of its mirror reflection in daylight. They and ε are means over polarisations. The film is free-standing and has that mean ε, and the sunlight is AM1.5G. The sphere is far smaller than the wavelength, and a value for a range is a mean over photon energy.", "r²SCAN puts the filled d bands of Cu too high, so any transitions from them begin too low, in a true metal by some tenths of an eV.", "The lowest plasmon is taken as the first energy at which ε₁ rises through zero with an ε₂ under 2, or under 5 if that zero is sharp."], "values": {"unscreened_plasma_energy_of_free_electrons_eV": 6.31, "least_unscreened_plasma_energy_over_polarisations_eV": 5.72, "polarisation_of_plasmon_and_onset": "across c", "lowest_plasmon_eV": null, "interband_onset_eV": null, "reflectance_percent": {"450 nm": 55, "550 nm": 57, "633 nm": 63, "650 nm": 63}, "permittivity_at_633_nm": {"ε1": -8.4, "ε2": 16}, "interband_ε2": {"0.5 eV": 36, "0.75 eV": 33, "1 eV": 31, "1.25 eV": 26, "1.5 eV": 21, "2 eV": 15, "3 eV": 11, "5 eV": 5.7}, "plasmonic_quality_−ε1/ε2_at_633_nm": 0.53, "colour_CIELAB": {"L*": 81, "a*": 3, "b*": 3, "C*": 4}, "sunlight_absorbed_by_an_opaque_piece_percent": 33, "daylight_through_a_10_nm_film_percent": 29, "width_of_hyperbolic_range_eV": 0.0, "absorption_of_a_small_sphere_in_water_um2_per_um3": {"400 to 700 nm": 19, "700 to 1350 nm": 4.6}, "mean_interband_ε2_from_800_to_2500_nm": 29}, "structure": {"cell": {"a": 2.789, "c": 13.69}, "sites": [["Pd", "1a", 0, 0, 0], ["Pd", "2g", 0, 0, 0.2485], ["Pt", "1b", 0, 0, 0.5], ["Cu", "2h", 0.5, 0.5, 0.1243], ["Cu", "2h", 0.5, 0.5, 0.374]], "relaxed_in": "r²SCAN", "starting_structure": "a calculated one from the Alexandria database"}, "ground_state": {"method": "r²SCAN", "program": "dft", "energy_above_hull_meV_per_atom": 16, "magnetic_order": "none"}, "notes_on_the_results": {"notes": ["The free electrons' plasma energy is 6.31 eV (6.6 across c and 5.7 along c). The plasmon is given for light polarised across c, where the crystal conducts best. That polarisation's ε₁ first rises through zero at 7.46 eV, but with an ε₂ of 2.8 that is too damped to count as a plasmon. With such a loss a zero counts only if its width is under a fifth of its energy, and this one's width is 5.15 eV. That polarisation has no plasmon up to 24 eV.", "For light polarised across c, the ε₂ of the transitions between bands is already over 1 at 0.3 eV, the lowest energy that is looked at, so no onset is given.", "At 633 nm, depending on the polarisation, it reflects 60% across c and 67% along c, a contrast of 7 points.", "The absorption of a small sphere of it in water has no strong, clear peak between 0.5 and 5 eV, but rises to 76 μm² per μm³ by 5 eV. The sphere's plasmon needs ε₁ near −3.5 and a small ε₂.", "From 7.10 eV to 7.45 eV, ε₁ is negative for one polarisation and positive for another. But to count as hyperbolic it has to be larger in size than ε₂ in both, and no such range is 0.05 eV wide. Within that stretch it comes nearest at 7.29 eV, where ε is −0.13 + 3.0i across c and 0.12 + 2.9i along c."]}, "run_times": {"this_property": ["r²SCAN single point with independent-particle optics (8 atoms, 576 k-points, 288-point k-mesh for the optics, 131 bands, k·p interpolation between the k-points): 2.7 min on 4 vCPUs (AMD EPYC)."]}}